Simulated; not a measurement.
{"formula": "AgSbTeSe", "space_group": "Cm", "property": "relaxed structure and formation energy", "method": {"name": "r²SCAN+rVV10", "program": "dft"}, "notes": ["The values with spin–orbit coupling rest on a further run, with no atom moved. All the others leave it out.", "The hull is built from a list of measured and predicted phases of these elements, in the same method. Most of those were relaxed by a learned potential and then loosely by DFT, which in a few left the potential's cell as it was.", "In our tests the cohesive energies of 22 transition metals missed by 0.4 eV per atom on average, and a compound carries its elements' errors in proportion.", "r²SCAN+rVV10 puts Cu's and Ag's filled d levels too high, so such a compound's gap is typically 0.6 to 1.1 eV too narrow, and can close."], "caution": "Some of these results are doubtful; see the notes after them.", "structure": {"cell": {"a": 6.103, "b": 6.004, "c": 5.957, "beta": 90.73}, "sites": [["Ag", "2a", 0, 0, 0], ["Sb", "2a", 0.4381, 0, 0.4633], ["Te", "2a", 0.909, 0, 0.5341], ["Se", "2a", 0.4416, 0, 0.0413]], "relaxed_in": "r²SCAN+rVV10", "before_relaxation": {"source": "a calculated one from the Alexandria database", "space_group": "Cm", "cell": {"a": 6.253, "b": 6.054, "c": 6.06, "beta": 91.57}, "sites": [["Ag", "2a", 0, 0, 0], ["Sb", "2a", 0.4309, 0, 0.4659], ["Te", "2a", 0.8971, 0, 0.54], ["Se", "2a", 0.429, 0, 0.0459]]}}, "values": {"formation_energy_eV_per_atom": -0.101, "energy_above_hull_meV_per_atom": 80, "cohesive_energy_eV_per_atom": 2.89, "band_gap_eV": 0.0, "states_at_fermi_level_per_eV_per_atom": 0.018, "unenhanced_sommerfeld_coefficient_mJ_per_K2_per_mol_of_atoms": 0.04, "density_g_per_cm3": 6.64, "volume_Å3_per_atom": 27.29, "magnetic_order": "none", "formation_energy_with_spin_orbit_eV_per_atom": -0.095, "band_gap_with_spin_orbit_eV": 0.0, "states_at_fermi_level_with_spin_orbit_per_eV_per_atom": 0.02, "dimensions_of_bonding": 3, "is_polar": true, "nearest_neighbours_Å": {"Sb–Se": 2.51, "Ag–Se": 2.7, "Ag–Te": 2.82}, "neighbours": {"Ag": "4 Se (1 at 2.70, 2 at 3.03 and 1 at 3.42 Å) and 2 Te at 2.82 and 3.24 Å [AgSe₄Te₂ octahedron, uneven bonds, angles 75 to 106°]", "Sb": "2 Se at 2.51 and 3.44 Å and 4 Te (1 at 2.90, 2 at 3.04 and 1 at 3.26 Å)", "Te": "2 Ag at 2.82 and 3.24 Å and 4 Sb (1 at 2.90, 2 at 3.04 and 1 at 3.26 Å)", "Se": "2 Sb at 2.51 and 3.44 Å and 4 Ag (1 at 2.70, 2 at 3.03 and 1 at 3.42 Å)"}, "shortest_distances_of_other_pairs_Å": {"Ag–Sb": 3.82}, "lowest_mixture_of_other_formulas": [{"formula": "Ag2Te", "space_group": "P2_1/c", "share_of_atoms": 0.375, "formation_energy_eV_per_atom": -0.081, "structure_is_from": "the Materials Project"}, {"formula": "Sb2Se3", "space_group": "Pnma", "share_of_atoms": 0.312, "formation_energy_eV_per_atom": -0.289, "structure_is_from": "the Materials Project"}, {"formula": "Sb2Te2Se", "space_group": "R-3m", "share_of_atoms": 0.312, "formation_energy_eV_per_atom": -0.194, "structure_is_from": "the Materials Project"}], "energy_above_that_mixture_meV_per_atom": 80}, "notes_on_the_results": {"notes": ["DFT reaches this structure both by itself and after a learned potential has taken the relaxation's first steps. No distortion of lower symmetry was looked for, except any that an order of spins or orbitals brings, so the crystal may be unstable against one.", "The states at the Fermi level are averaged over about 0.1 eV. The mesh of k-points doesn't resolve so few, so they and the Sommerfeld coefficient are only rough.", "Through its 2 Te and 4 Se, Ag shares edges with 4 Ag and 8 Sb, and corners with 6 Ag (Ag–Te/Se–Ag 159 to 171°). Through its 4 Te and 2 Se, Sb shares edges with 8 Ag and 4 Sb, and corners with 6 Sb (Sb–Se/Te–Sb 163 to 179°).", "The formation energy is relative to fcc Ag, rhombohedral Sb, trigonal Te and trigonal Se.", "Another structure of this formula, one from the Materials Project in space group P4/mmm, lies 5 meV per atom below the crystal. That structure has a formation energy of −0.106 eV per atom and 25.5 Å³ per atom, and is listed with 4 atoms in its primitive cell. On its own mesh of k-points, that structure's gap is zero in r²SCAN+rVV10.", "No moments survive from a start with parallel spins.", "Any gap is under 0.05 eV, as the valence and conduction bands touch or nearly do. They are at most 0.02 eV apart.", "With spin–orbit coupling it has no gap, as the valence and conduction bands overlap by at least 0.02 eV."], "on_the_method": {"known_error": "On compounds with a large volume per atom in our tests, it missed measured formation enthalpies by 0.06 eV per atom and volumes by 1.7% on average. Its competing phases and elements may have used any of our builds. Put on one zero, their energies agreed within 0.13 meV per atom in nine of ten, but about one magnetic run in fifty ended in another state."}}, "run_times": {"relaxation_and_ground_state": ["The learned potential PET-MAD, first guess at the structure, which DFT may not use (4 atoms): 19 s on 4 vCPUs (AMD EPYC).", "r²SCAN+rVV10 single point, 7 runs (4 atoms): from 6 s (108 k-points, light settings) to 19 s (384 k-points) on 4 vCPUs (AMD EPYC), summing to 89 s.", "r²SCAN+rVV10 relaxation, 2 runs (4 atoms): 16 s (96 k-points, 7 steps) and 23 s (192 k-points, 8 steps) on 4 vCPUs (AMD EPYC).", "r²SCAN+rVV10 relaxation (4 atoms, 405 k-points, 6 steps): 12 s on 16 vCPUs (AMD EPYC).", "r²SCAN+rVV10 single point with band energies, 2 runs (4 atoms, 200 k-points): 9 s (bands at 304 k-points) and 21 s (bands at 1,816 k-points) on 16 vCPUs (AMD EPYC).", "r²SCAN+rVV10 single point with band energies, 3 runs (4 atoms, 200 k-points): from 12 s (bands at 31 k-points) to 19 s (bands at 67 k-points) on 4 vCPUs (AMD EPYC), summing to 48 s.", "r²SCAN+rVV10 single point with density of states (4 atoms, 1,372 k-points): 31 s on 16 vCPUs (Intel Xeon).", "r²SCAN+rVV10+SOC single point with density of states (4 atoms, 1,372 k-points): 2.5 min on 16 vCPUs (AMD EPYC).", "r²SCAN+rVV10+SOC single point with band energies, 2 runs (4 atoms, 1,372 k-points): 42 s (bands at 14 k-points) and 53 s (with a search for the band edges over many further k-points) on 16 vCPUs (AMD EPYC).", "Together these used 98 vCPU-minutes."]}}